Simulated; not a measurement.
{"formula": "WTe2", "space_group": "Pmn2_1", "property": "relaxed structure and formation energy", "method": {"name": "r²SCAN+rVV10", "program": "our DFT code", "known_error": "On layered crystals in our tests, it missed measured formation enthalpies by 0.08 eV per atom and volumes by 1.9% on average."}, "notes": ["A learned potential took the relaxation's first steps, and DFT finished it. No distortion of lower symmetry was looked for, except any that an order of spins or orbitals brings, so the crystal may be unstable against one.", "The values with spin–orbit coupling rest on a further run, with no atom moved. All the others leave it out. In our tests on six compounds, our DFT code and VASP differed by 0.01 eV per atom on average in the coupling's effect on the formation energy.", "The hull is built from a list of measured and predicted phases of these elements, in the same method. Most of those were relaxed by a learned potential and then loosely by DFT, which in a few left the potential's cell as it was.", "In our tests the cohesive energies of 22 transition metals missed by 0.4 eV per atom on average, and a compound carries its elements' errors in proportion.", "A label such as W1 counts that element's sites, in the structure's order.", "The formation energy is relative to bcc W and trigonal Te."], "caution": "Some of these results are doubtful; see the notes after them.", "structure": {"cell": {"a": 3.5, "b": 6.278, "c": 14.379}, "sites": [["W", "2a", 0, 0.0565, 0], ["W", "2a", 0, 0.5882, 0.4852], ["Te", "2a", 0, 0.1921, 0.3914], ["Te", "2a", 0, 0.3144, 0.8481], ["Te", "2a", 0, 0.6603, 0.0938], ["Te", "2a", 0, 0.8453, 0.6372]], "relaxed_in": "r²SCAN+rVV10", "before_relaxation": {"source": "a calculated one from the Materials Project", "space_group": "Pmn2_1", "cell": {"a": 3.519, "b": 6.302, "c": 15.006}, "sites": [["W", "2a", 0, 0.044, 0], ["W", "2a", 0, 0.6004, 0.4856], ["Te", "2a", 0, 0.2042, 0.3955], ["Te", "2a", 0, 0.3027, 0.8545], ["Te", "2a", 0, 0.648, 0.0901], ["Te", "2a", 0, 0.8577, 0.6312]]}}, "values": {"formation_energy_eV_per_atom": -0.115, "energy_above_hull_meV_per_atom": 0, "cohesive_energy_eV_per_atom": 4.58, "band_gap_eV": 0.0, "states_at_fermi_level_per_eV_per_atom": 0.13, "unenhanced_sommerfeld_coefficient_mJ_per_K2_per_mol_of_atoms": 0.31, "density_g_per_cm3": 9.23, "volume_Å3_per_atom": 26.33, "magnetic_order": "none", "formation_energy_with_spin_orbit_eV_per_atom": -0.097, "band_gap_with_spin_orbit_eV": 0.0, "states_at_fermi_level_with_spin_orbit_per_eV_per_atom": 0.12, "dimensions_of_bonding": 2, "is_polar": true, "nearest_neighbours_Å": {"W–Te": 2.71}, "neighbours": {"W1": "6 Te at 2.71 to 2.83 Å and 4 W (2 at 2.84 and 2 at 3.50 Å) [WTe₆ octahedron, angles 77 to 117°]", "W2": "6 Te at 2.71 to 2.83 Å and 4 W (2 at 2.84 and 2 at 3.50 Å) [WTe₆ octahedron, angles 77 to 117°]", "Te1": "3 W (2 at 2.82 and 1 at 2.83 Å)", "Te2": "3 W (2 at 2.71 and 1 at 2.72 Å)", "Te3": "3 W (2 at 2.82 and 1 at 2.83 Å)", "Te4": "3 W (2 at 2.71 and 1 at 2.72 Å)"}, "lowest_mixture_of_other_formulas": [{"formula": "W3Te4", "space_group": "R-3", "share_of_atoms": 0.778, "formation_energy_eV_per_atom": -0.055, "structure_is_by_analogy": true}, {"formula": "Te", "share_of_atoms": 0.222}], "energy_above_that_mixture_meV_per_atom": -72}, "measured": ["Measured on WTe2 (1T' monolayer, Pmn21): band gap 0.06 eV (monolayer, film, ARPES).", "Measured on WTe2 (1T' monolayer, Pmn21): band gap 0.06 eV (monolayer, film, doped, ARPES).", "Measured: density 9.4 g/cm³.", "Measured: density 9.43 g/cm³ (orthorhombic, 298 K).", "Measured: density 9.43 g/cm³.", "Measured: formation enthalpy -38 kJ/mol (single crystal, 298.15 K, fluorine combustion calorimetry)."], "notes_on_the_results": {"notes": ["The states at the Fermi level are averaged over about 0.1 eV. Its bands overlap so little that this average may be what gives it most of them, so they and the Sommerfeld coefficient are only rough.", "The strongest bonds, judged by their lengths, form layers, and the shortest contact between those is Te–Te at 4.06 Å.", "Another structure of this formula, one built by analogy with a form of MoTe₂, in space group P2_1/m, is level with the crystal, and has nearly the same volume.", "No lower state came from starting with parallel spins.", "It has no gap, as the valence and conduction bands overlap, by at least 0.15 eV.", "With spin–orbit coupling it has no gap, as the valence and conduction bands overlap by at least 0.10 eV. Without it there is none, as they overlap by at least 0.15 eV. The two overlaps come from different k-points, so a change in them needn't all be the coupling's.", "Its bands, in r²SCAN+rVV10, touch or overlap only slightly, and that functional can close a real gap."]}, "run_times": {"relaxation_and_ground_state": ["Our DFT code, r²SCAN+rVV10 single point, 2 runs (12 atoms): 73 s (108 k-points, light settings) and 2.3 min (30 k-points, spin-polarised) on 4 vCPUs (Intel Xeon).", "Our DFT code, r²SCAN+rVV10 single point, 2 runs (12 atoms, 108 k-points, spin-polarised, light settings): 40 to 71 s each on 16 vCPUs.", "Our DFT code, r²SCAN+rVV10 relaxation, 2 runs (12 atoms): 2.2 min (294 k-points, 4 steps) and 5.8 min (120 k-points, 14 steps) on 16 vCPUs (Intel Xeon).", "Our DFT code, r²SCAN+rVV10 single point with band energies, 4 runs (12 atoms, 144 k-points): from 20 s (bands at 7 k-points) to 2.4 min (bands at 435 k-points) on 16 vCPUs (Intel Xeon), summing to 5.1 min.", "Our DFT code, r²SCAN+rVV10 single point with density of states (12 atoms, 72 k-points, 576-point k-mesh for the density of states): 51 s on 16 vCPUs (AMD EPYC).", "Our DFT code, r²SCAN+rVV10+SOC single point with density of states (12 atoms, 72 k-points, 576-point k-mesh for the density of states): 4.8 min on 16 vCPUs (Intel Xeon).", "Our DFT code, r²SCAN+rVV10+SOC single point with band energies (12 atoms, 72 k-points, bands at 15 k-points): 2.1 min on 16 vCPUs (Intel Xeon).", "Together these used 6.3 vCPU-hours."]}}